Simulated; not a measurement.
{"material": "amorphous SiO₂/largely crystalline HfO₂ with an oxide layer of 75% Dy and 25% Lu", "family": "dipole layers between amorphous silica and largely crystalline hafnia", "design": {"dopant": "Dy", "codopant": "Lu", "share": 25}, "added_cations_1e14_per_cm2": {"Dy": 5.44, "Lu": 1.81}, "method": "Learned potentials made this structure. NEP89 quenched the two films, and PET-MAD relaxed them, and then, with every mass set to 25 u, melted the middle of the stack at 5000 K, held it at 3200 K for 4.5 ps, cooled it to 1400 K in 9 ps and then to 100 K, and relaxed it. r²SCAN in our DFT code at 500 eV (PAW, Γ point, dipole correction) then relaxed it for up to 12 steps, towards 0.12 eV/Å. Atoms tagged 0 stayed where the potentials put them, and those tagged 2 moved as one body. The undoped stacks' and crystalline oxides' values were calculated beforehand in our DFT code, with the same PAW files. A threshold shift is the vacuum step of a blank, which is the same stack with a layer of HfO₂, less this stack's. The learned potential is poor for open 4f shells, so it melted Y in place of Dy, and only the DFT relaxation tells the two apart. There Dy is trivalent, with its 4f electrons held in the core, so their levels are left out of the gap.", "check_against_measurements": "This method missed its check: for six elements, differences between mean shifts were 0.32 V off, where 0.25 was allowed and predicting no change gives 0.44. That supports a large change's direction, and not its size. The other quantities are unchecked. Measured with Dy alone, in other stacks: about −0.25 V from a 1 nm cap, of which an unknown share reached the interface (Van Elshocht et al., Journal of Vacuum Science and Technology B 27, 209, 2009). No measured shift was compared for Lu.", "limits": "There is no silicon channel, gate metal or fixed charge, and the layer was put at the interface by hand. The potentials have no explicit long-range electrostatics. PET-MAD's energies favour large dipoles more than r²SCAN's do, so it probably exaggerates differences between layers. The slab's free faces can set its gap. The melt's height is fixed by an assumed volume for each oxide, which the added thickness mostly repeats.", "note": "This is one small glass. Its step scatters from glass to glass by 0.6 to 1.2 V, depending on the layer, so only the mean of many is a prediction. A state's shares are as our DFT code divides it among the atoms, and another division would give other shares.", "caution": "Some of these results are doubtful; see the notes after them.", "zero_of_the_shifts": "The blank only adds HfO₂ to HfO₂, which should shift nothing, yet its vacuum step lies 0.26 ± 0.05 V from that of the stack with no layer, for an unknown cause. So the zero of these shifts is unsure by about that much, and those from the blank were mostly more negative than the measured ones.", "threshold_shift_of_all_cells_V": {"mean": -0.38, "standard_error": 0.07, "cells": 128, "mean_from_the_stack_with_no_layer": -0.116}, "r2SCAN": {"vacuum_step_hafnia_less_silica_eV": -2.016, "slab_gap_eV": 3.997, "highest_filled_state_shares": {"O": 0.95, "Si": 0.03, "Hf": 0.0, "Dy": 0.02, "Lu": 0.0}, "lowest_empty_state_shares": {"O": 0.39, "Si": 0.0, "Hf": 0.61, "Dy": 0.0, "Lu": 0.0}, "threshold_shift_V": 0.925, "largest_force_left_eV_per_angstrom": 0.281, "dopants": {"Dy": {"effective_coordination_number": 5.75, "oxygen_bond_angstrom": 2.277, "share_of_its_oxygens_on_Si": 0.41, "share_of_its_oxygens_on_Hf": 0.66}, "Lu": {"effective_coordination_number": 5.1, "oxygen_bond_angstrom": 2.22, "share_of_its_oxygens_on_Si": 0.67, "share_of_its_oxygens_on_Hf": 0.33}}, "Si_O_Si_bridges": 41, "oxygens_on_one_Si": 14, "O_O_bonds": 0}, "structure_from_the_learned_potentials": {"cell_angstrom": [10.5, 10.5, 29.0], "elements": "O O O Si O O Si Si O O O O O O Si O O Si Si O O O Si O O Si Si Si Si O O O Si Si O O O O O O O O O Si O Si O O O O O O Si Si Si O Si O Si O Si O O Si O Si Si O O O O O O O Hf Hf O O O Hf O O O Hf O Hf Hf O O O O Hf O Hf O O Hf O Hf O Hf O O Hf O Hf O O O O O O Hf O O O O Hf Hf Hf O O O O O Hf O Hf O O O Hf Hf Hf O O Hf O Hf O O O O O O O O Dy Dy O Lu O Dy Dy O O O O Dy Lu O O O Dy", "tags": "01010100010011000111100111110000001010000111001100110011100000001111001121211112211112222111111121111222212212222111221122211112121121122122112111111111111111111111", "positions_angstrom": [[1.491, 1.993, 8.833], [10.066, 4.778, 9.81], [9.067, 2.102, 5.327], [3.911, 5.701, 16.435], [9.126, 8.83, 7.485], [3.403, 9.59, 13.884], [10.117, 4.784, 8.209], [3.852, 3.66, 6.496], [1.049, 8.034, 7.552], [5.357, 8.359, 10.129], [8.272, 7.332, 5.484], [5.706, 0.946, 8.054], [7.385, 2.155, 9.76], [0.098, 10.286, 8.76], [5.2, 6.271, 7.111], [8.322, 10.027, 5.29], [3.523, 3.583, 8.056], [1.005, 0.684, 9.754], [9.248, 3.918, 13.018], [8.181, 3.742, 11.826], [0.465, 1.134, 11.191], [2.605, 4.09, 5.584], [10.39, 8.672, 8.487], [3.658, 2.254, 10.334], [7.726, 8.483, 11.848], [7.299, 2.457, 11.362], [6.537, 9.116, 10.943], [0.716, 4.758, 10.984], [1.323, 4.971, 5.958], [8.034, 4.657, 5.681], [4.728, 7.453, 6.105], [4.507, 6.543, 8.558], [7.152, 0.854, 8.805], [3.943, 8.838, 6.401], [2.848, 7.565, 10.205], [4.949, 4.838, 6.406], [9.149, 2.892, 14.266], [9.481, 3.463, 7.505], [6.614, 1.457, 5.608], [8.233, 0.871, 7.586], [0.058, 4.29, 5.219], [7.188, 10.072, 9.791], [3.362, 3.702, 12.579], [4.076, 7.929, 9.231], [1.112, 4.947, 7.586], [1.286, 8.006, 5.939], [0.261, 3.792, 12.296], [2.018, 4.229, 10.198], [4.82, 10.1, 5.974], [6.773, 6.34, 7.372], [0.875, 6.132, 11.757], [0.157, 8.022, 9.949], [9.26, 3.594, 5.888], [5.319, 1.043, 6.464], [2.666, 3.038, 9.313], [2.969, 3.221, 17.727], [4.198, 2.593, 11.83], [9.29, 6.03, 7.57], [9.034, 8.709, 5.86], [0.013, 8.662, 5.211], [8.076, 6.075, 6.488], [2.578, 8.879, 5.55], [1.52, 6.485, 5.462], [8.101, 0.973, 5.963], [7.8, 1.21, 12.215], [4.687, 10.41, 13.354], [1.609, 8.462, 10.674], [1.282, 8.589, 12.229], [3.565, 8.89, 7.98], [4.25, 2.17, 6.068], [5.774, 2.854, 11.748], [3.924, 1.213, 12.728], [6.771, 5.505, 23.083], [8.424, 10.412, 18.511], [4.059, 5.742, 23.183], [10.324, 1.838, 15.589], [1.288, 1.909, 14.276], [5.45, 0.369, 19.711], [0.179, 8.728, 17.772], [4.175, 1.84, 23.222], [8.083, 0.391, 23.225], [5.602, 2.193, 17.344], [0.024, 7.334, 20.021], [9.267, 8.91, 19.469], [5.635, 9.241, 17.527], [6.84, 7.433, 22.396], [1.277, 3.698, 21.613], [5.137, 7.455, 23.616], [10.356, 3.622, 23.202], [5.685, 10.465, 14.686], [2.53, 6.819, 20.193], [1.444, 7.257, 18.544], [0.891, 10.442, 16.003], [1.146, 3.895, 17.95], [8.154, 1.471, 20.844], [7.886, 5.202, 17.43], [9.433, 9.213, 23.018], [5.046, 3.609, 19.624], [3.928, 5.384, 19.421], [0.431, 1.83, 17.686], [9.42, 1.693, 19.249], [7.899, 8.191, 23.789], [8.186, 6.315, 21.252], [9.049, 5.242, 22.776], [5.566, 2.089, 21.789], [4.052, 1.878, 18.676], [2.589, 2.249, 22.14], [4.769, 5.529, 21.368], [7.443, 4.284, 19.961], [2.205, 5.155, 22.62], [2.854, 0.131, 23.382], [8.358, 9.146, 21.307], [6.261, 4.011, 21.634], [8.711, 0.373, 15.604], [3.203, 9.461, 21.056], [9.977, 3.693, 19.161], [10.132, 6.902, 23.262], [4.048, 9.069, 22.852], [4.534, 9.076, 19.485], [9.918, 8.984, 15.723], [4.506, 3.79, 23.697], [5.367, 0.15, 23.342], [7.894, 3.429, 22.681], [2.148, 4.278, 19.878], [8.139, 7.392, 18.852], [9.069, 5.61, 19.472], [3.37, 0.553, 17.254], [9.26, 1.934, 22.559], [0.432, 3.881, 15.996], [0.081, 0.485, 23.17], [4.512, 7.155, 16.042], [6.655, 3.727, 18.131], [6.703, 0.249, 21.716], [1.528, 0.038, 18.028], [8.108, 2.356, 17.819], [2.752, 7.483, 23.078], [1.562, 0.353, 21.649], [2.751, 5.894, 17.657], [1.168, 6.96, 21.871], [5.673, 8.904, 21.449], [0.184, 2.009, 21.077], [10.371, 5.206, 21.216], [0.71, 8.929, 21.985], [2.803, 8.785, 18.185], [9.861, 9.459, 13.722], [5.087, 7.138, 19.207], [3.294, 4.847, 15.285], [1.468, 0.189, 12.858], [7.773, 10.155, 13.495], [2.108, 10.004, 10.269], [1.946, 3.923, 14.003], [2.48, 1.007, 19.658], [3.96, 9.311, 16.036], [6.959, 0.521, 17.021], [5.139, 5.126, 17.428], [0.119, 5.814, 17.89], [5.678, 9.875, 12.176], [8.231, 7.846, 15.977], [9.448, 5.69, 15.848], [10.068, 7.398, 12.84], [9.186, 5.441, 13.633], [0.214, 10.432, 19.749], [0.227, 7.283, 15.009], [6.526, 7.172, 17.354]]}, "structure_after_r2SCAN": {"cell_angstrom": [10.5, 10.5, 29.0], "elements": "O O O Si O O Si Si O O O O O O Si O O Si Si O O O Si O O Si Si Si Si O O O Si Si O O O O O O O O O Si O Si O O O O O O Si Si Si O Si O Si O Si O O Si O Si Si O O O O O O O Hf Hf O O O Hf O O O Hf O Hf Hf O O O O Hf O Hf O O Hf O Hf O Hf O O Hf O Hf O O O O O O Hf O O O O Hf Hf Hf O O O O O Hf O Hf O O O Hf Hf Hf O O Hf O Hf O O O O O O O O Dy Dy O Lu O Dy Dy O O O O Dy Lu O O O Dy", "tags": "01010100010011000111100111110000001010000111001100110011100000001111001121211112211112222111111121111222212212222111221122211112121121122122112111111111111111111111", "positions_angstrom": [[1.491, 1.993, 8.833], [10.028, 4.958, 9.795], [9.067, 2.102, 5.327], [3.784, 6.058, 16.113], [9.126, 8.83, 7.485], [3.382, 9.586, 13.706], [10.117, 4.784, 8.209], [3.852, 3.66, 6.496], [1.049, 8.034, 7.552], [5.341, 8.36, 10.117], [8.272, 7.332, 5.484], [5.706, 0.946, 8.054], [7.319, 2.16, 9.756], [0.054, 10.283, 8.803], [5.2, 6.271, 7.111], [8.322, 10.027, 5.29], [3.523, 3.583, 8.056], [1.043, 0.672, 9.734], [8.981, 4.207, 12.806], [7.855, 3.941, 11.704], [0.582, 1.088, 11.198], [2.605, 4.09, 5.584], [10.39, 8.672, 8.487], [3.678, 2.308, 10.272], [7.7, 8.513, 11.807], [7.239, 2.478, 11.349], [6.521, 9.132, 10.882], [0.644, 4.788, 10.963], [1.323, 4.971, 5.958], [8.034, 4.657, 5.681], [4.728, 7.453, 6.105], [4.507, 6.543, 8.558], [7.152, 0.854, 8.805], [3.943, 8.838, 6.401], [2.849, 7.544, 10.207], [4.949, 4.838, 6.406], [8.868, 3.475, 14.257], [9.481, 3.463, 7.505], [6.614, 1.457, 5.608], [8.233, 0.871, 7.586], [0.058, 4.29, 5.219], [7.22, 10.055, 9.753], [3.365, 3.771, 12.511], [4.065, 7.924, 9.218], [1.112, 4.947, 7.586], [1.286, 8.006, 5.939], [-0.063, 3.814, 12.116], [1.921, 4.208, 10.179], [4.82, 10.1, 5.974], [6.773, 6.34, 7.372], [0.992, 5.995, 11.959], [0.177, 8.016, 9.968], [9.26, 3.594, 5.888], [5.319, 1.043, 6.464], [2.639, 3.056, 9.291], [2.892, 3.629, 17.479], [4.118, 2.593, 11.797], [9.29, 6.03, 7.57], [9.034, 8.709, 5.86], [0.013, 8.662, 5.211], [8.076, 6.075, 6.488], [2.578, 8.879, 5.55], [1.52, 6.485, 5.462], [8.101, 0.973, 5.963], [7.986, 1.369, 12.208], [4.603, 10.495, 13.19], [1.669, 8.539, 10.626], [1.306, 8.669, 12.162], [3.565, 8.89, 7.98], [4.25, 2.17, 6.068], [5.71, 2.608, 11.854], [3.693, 1.216, 12.615], [6.592, 5.866, 22.738], [8.27, 10.766, 18.172], [3.88, 6.103, 22.838], [10.159, 2.214, 15.296], [1.057, 2.27, 13.981], [5.264, 0.72, 19.441], [0.031, 9.081, 17.47], [3.997, 2.201, 22.877], [7.904, 0.752, 22.88], [5.484, 2.494, 17.068], [-0.142, 7.692, 19.693], [9.103, 9.266, 19.141], [5.469, 9.608, 17.311], [6.662, 7.794, 22.052], [1.098, 4.059, 21.269], [4.958, 7.816, 23.271], [10.178, 3.984, 22.857], [5.563, 10.703, 14.521], [2.376, 7.181, 19.856], [1.284, 7.592, 18.219], [0.864, 10.655, 15.607], [1.039, 4.238, 17.657], [7.98, 1.833, 20.492], [7.712, 5.563, 17.038], [9.254, 9.574, 22.673], [4.914, 3.959, 19.32], [3.785, 5.715, 19.069], [0.306, 2.156, 17.328], [9.257, 2.036, 18.906], [7.721, 8.552, 23.444], [8.007, 6.676, 20.907], [8.87, 5.603, 22.432], [5.387, 2.45, 21.444], [3.933, 2.215, 18.389], [2.411, 2.61, 21.796], [4.59, 5.89, 21.023], [7.3, 4.636, 19.601], [2.026, 5.516, 22.275], [2.675, 0.492, 23.037], [8.179, 9.507, 20.963], [6.082, 4.372, 21.29], [8.667, 0.764, 15.283], [3.014, 9.825, 20.723], [9.832, 4.024, 18.812], [9.953, 7.263, 22.918], [3.87, 9.43, 22.507], [4.382, 9.397, 19.184], [9.764, 9.243, 15.484], [4.327, 4.151, 23.352], [5.188, 0.511, 22.998], [7.715, 3.79, 22.336], [1.969, 4.678, 19.556], [8.025, 7.74, 18.469], [8.918, 5.959, 19.134], [3.208, 0.939, 16.956], [9.082, 2.295, 22.214], [0.412, 4.241, 15.686], [-0.098, 0.846, 22.825], [4.413, 7.505, 15.764], [6.516, 4.068, 17.781], [6.524, 0.61, 21.372], [1.394, 0.392, 17.697], [7.999, 2.714, 17.418], [2.573, 7.844, 22.733], [1.384, 0.714, 21.304], [2.604, 6.266, 17.309], [0.99, 7.321, 21.526], [5.495, 9.265, 21.104], [0.004, 2.372, 20.733], [10.182, 5.555, 20.866], [0.532, 9.29, 21.64], [2.65, 9.132, 17.878], [9.782, 9.623, 13.484], [4.947, 7.465, 18.876], [3.175, 5.248, 14.934], [1.38, 0.26, 13.004], [7.662, 10.239, 13.416], [2.186, 9.992, 10.072], [1.808, 4.352, 13.662], [2.301, 1.386, 19.33], [3.806, 9.617, 15.85], [6.835, 0.828, 16.643], [4.988, 5.452, 17.108], [-0.033, 6.131, 17.587], [5.676, 10.003, 12.06], [7.844, 8.641, 15.601], [9.307, 5.719, 15.498], [9.943, 7.618, 12.541], [8.965, 5.77, 13.252], [0.049, 10.787, 19.412], [-0.091, 7.465, 14.827], [6.387, 7.558, 16.996]]}, "notes_on_the_results": {"known_limit": "Where our DFT code holds a lanthanide's 4f shell in the core, it uses pslibrary's PAW files with an added f projector. That projector was set by agreement with VASP, so a repeat in VASP isn't wholly independent. "}, "run_times": ["melt and quench of 2 cells with the learned potential PET-MAD, 64 runs (164 atoms): 1,991 to 6,834 s each on 4 vCPUs (AMD EPYC, Intel Xeon).", "r²SCAN relaxation in our DFT code, 128 runs (164 atoms): 151 to 884 s each on 16 vCPUs (AMD EPYC, Intel Xeon).", "HSE06 single point in our DFT code, 4 runs (164 atoms): 485 to 964 s each on 16 vCPUs (AMD EPYC, Intel Xeon)."]}